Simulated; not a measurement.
{"formula": "Sc5Rh4Ga", "space_group": "P4/mmm", "property": "optical response and colour of a metal", "method": {"name": "r²SCAN", "program": "dft", "known_error": "In our tests on 21 metals, its reflectance near 633 nm missed the measured one by 4 percentage points in the median, but by 19 to 28 in copper, TiN and AuAl₂, and in an earlier test by 38 in VN."}, "notes": ["The spectrum is that of independent particles, without local fields or spin–orbit coupling. The free electrons' damping isn't calculated, but taken as 0.1 eV. The transitions between bands are smeared by 0.1 eV, and their lifetimes, which would smooth peaks and dips, are left out.", "A reflectance is a flat surface's at normal incidence, and the colour is that of its mirror reflection in daylight. They and ε are means over polarisations. The film is free-standing and has that mean ε, and the sunlight is AM1.5G. The sphere is far smaller than the wavelength, and a value for a range is a mean over photon energy. The dip is the lowest clear local minimum from 390 to 750 nm, and its place is only rough.", "The lowest plasmon is taken as the first energy at which ε₁ rises through zero with an ε₂ under 2, or under 5 if that zero is sharp. The strongest peak of energy loss can lie far higher. Over 8 eV ε₁ often grazes zero, so the plasmon can be many eV wide, and another zero could have counted. Its energy hasn't been tested against measurement."], "structure": {"cell": {"a": 3.227, "c": 16.303}, "sites": [["Sc", "1a", 0, 0, 0], ["Sc", "2g", 0, 0, 0.1963], ["Sc", "2g", 0, 0, 0.392], ["Rh", "2h", 0.5, 0.5, 0.0983], ["Rh", "2h", 0.5, 0.5, 0.2962], ["Ga", "1d", 0.5, 0.5, 0.5]], "relaxed_in": "r²SCAN", "starting_structure": "a calculated one from the Open Quantum Materials Database"}, "values": {"unscreened_plasma_energy_of_free_electrons_eV": 3.74, "least_unscreened_plasma_energy_over_polarisations_eV": 3.67, "polarisation_of_plasmon_and_onset": "none, as they are those of the mean ε", "lowest_plasmon_eV": 11.93, "interband_onset_eV": null, "reflectance_percent": {"450 nm": 38, "550 nm": 43, "633 nm": 54, "650 nm": 56}, "permittivity_at_633_nm": {"ε1": -4.5, "ε2": 12}, "dip_in_reflectance": {"wavelength_nm": 390, "reflectance_percent": 34}, "interband_ε2": {"0.5 eV": 89, "0.75 eV": 62, "1 eV": 42, "1.25 eV": 26, "1.5 eV": 21, "2 eV": 12, "3 eV": 8.6, "5 eV": 12}, "plasmonic_quality_−ε1/ε2_at_633_nm": 0.37, "colour_CIELAB": {"L*": 73, "a*": 6, "b*": 9, "C*": 11}, "sunlight_absorbed_by_an_opaque_piece_percent": 42, "daylight_through_a_10_nm_film_percent": 39, "width_of_hyperbolic_range_eV": 0.0, "absorption_of_a_small_sphere_in_water_um2_per_um3": {"400 to 700 nm": 20, "700 to 1350 nm": 5.6}, "mean_interband_ε2_from_800_to_2500_nm": 45}, "ground_state": {"method": "r²SCAN", "program": "dft", "energy_above_hull_meV_per_atom": 9, "magnetic_order": "none"}, "notes_on_the_results": {"notes": ["The free electrons' plasma energy is 3.74 eV (3.8 across c and 3.7 along c). The mean ε₁ first rises through zero at 2.29 eV, but with an ε₂ of 9.8 that is too damped to count as a plasmon. The lowest zero that is sharp, or has little loss, is the plasmon at 11.93 eV.", "Up to 8 eV, the mean ε₂ of the transitions between bands has a local peak of 21 at 4.4 eV. It is already over 1 at 0.3 eV, the lowest energy that is looked at, so no onset is given. A clear window, in which it stays under 1 just above the plasmon, is looked for only where the plasmon lies under 5 eV.", "Between 0.5 and 5 eV, a small sphere of it in water absorbs with its most prominent peak at 2.81 eV, where its cross-section for each volume is 23 μm² per μm³ and ε is 2.4 + 9.3i for the polarisation that absorbs most. By 5 eV that cross-section has risen further, to 42. The sphere's plasmon needs ε₁ near −3.5 and a small ε₂.", "From 4.40 eV to 4.53 eV, ε₁ is negative for one polarisation and positive for another, and that is the widest of several such stretches. But to count as hyperbolic it has to be larger in size than ε₂ in both, and no such range is 0.05 eV wide. Within that stretch it comes nearest at 4.46 eV, where ε is −1.6 + 21i across c and 1.6 + 20i along c."]}, "run_times": {"this_property": ["r²SCAN single point with independent-particle optics (10 atoms, 392 k-points, 166 bands, k·p interpolation between the k-points): 2.4 min on 4 vCPUs (AMD EPYC)."]}}